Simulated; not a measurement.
{"formula": "Nb4W3Cr", "space_group": "P4/mmm", "property": "plasma frequency and Fermi velocity", "method": {"name": "r²SCAN", "program": "The DFT code and BoltzTraP2 26.3.1", "known_error": "In our tests on 28 metals, its plasma frequencies missed the measured ones by 13% in the median and were mostly too high, most of all in the magnets Fe and FeSn, at 1.7 and 2.6 times the measured."}, "notes": ["BoltzTraP2 interpolated the bands from 9723 irreducible k-points. The sums over the Fermi surface are at 300 K, without spin–orbit coupling. The plasma frequency is Drude's, unscreened. All electrons are taken to have one mean free path λ, which isn't calculated. Correlations that make electrons heavier are left out.", "These are the figures of the magnetic order that is given, and can change much with that order.", "The remaining notes are on the crystal's structure and ground state.", "r²SCAN puts the magnetic metals Cr, Fe and Co too low in energy beside many of their compounds, so one that has been made can seem unstable, most of all where that element is among its competing phases.", "r²SCAN can give a metal moments that are too large, or that the real one lacks, and can choose the wrong order."], "caution": "The crystal's structure or ground state is in some doubt; see the notes after the results.", "values": {"plasma_frequency_eV": 6.72, "rms_fermi_velocity_1e5_m_per_s": 6.44, "resistivity_times_mean_free_path_1e-16_ohm_m2": 7.65, "lowest_plasma_frequency_eV": 5.63, "highest_plasma_frequency_eV": 7.2, "resistivity_times_mean_free_path_along_best_axis_1e-16_ohm_m2": 6.59, "resistivity_times_mean_free_path_along_worst_axis_1e-16_ohm_m2": 11.3}, "structure": {"cell": {"a": 3.201, "c": 12.79}, "sites": [["Nb", "2g", 0, 0, 0.1272], ["Nb", "2g", 0, 0, 0.3805], ["W", "1c", 0.5, 0.5, 0], ["W", "2h", 0.5, 0.5, 0.2539], ["Cr", "1d", 0.5, 0.5, 0.5]], "relaxed_in": "r²SCAN", "starting_structure": "a calculated one from the Alexandria database"}, "ground_state": {"method": "r²SCAN", "program": "dft", "energy_above_hull_meV_per_atom": 79, "magnetic_order": "antiferromagnetic", "kind_of_order_is_decided_in_this_method": false}, "notes_on_the_results": {"notes": ["The plasma frequency is 7.20 eV in the ab plane and 5.63 along c, with a root mean square of 6.72. On their own k-mesh, these sums have 0.68 states per eV and atom at the Fermi level.", "The resistivity times λ is 6.59 × 10⁻¹⁶ Ω m² in the ab plane and 11.3 along c, with a harmonic mean of 7.65.", "The remaining notes are on the crystal's structure and ground state.", "The magnetic order is undecided, since the lowest states are too close to rank with confidence."]}, "run_times": {"this_property": ["r²SCAN single point with band energies, 46 runs (16 atoms, 338 k-points, spin-polarised): from 48 s (bands at 49 k-points) to 4.0 min (bands at 423 k-points) on 16 vCPUs (Intel Xeon), summing to 1.8 h.", "BoltzTraP2, band interpolation and Boltzmann transport, 5 runs (16 atoms, 40 bands): from 9 s (49 irreducible k-points) to 29 s (1,323 irreducible k-points) on 4 vCPUs, summing to 79 s.", "BoltzTraP2, band interpolation and Boltzmann transport, 2 runs (16 atoms, 40 bands): 1.7 min (3,600 irreducible k-points) and 10 min (9,723 irreducible k-points) on 32 vCPUs (AMD EPYC).", "Together these used 36 vCPU-hours."]}}